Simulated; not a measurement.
{"formula": "Sr2Cu2HfSe5", "space_group": "C2/m", "property": "spin–orbit splittings at the band edges", "method": {"name": "r²SCAN with spin–orbit coupling", "program": "dft", "known_error": "In our tests on 11 semiconductors with no atom heavier than tellurium, r²SCAN's split-off energies were typically 5% under the measured ones (in Carrier and Wei, arXiv:cond-mat/0403409), while its gaps are usually too narrow, and its spin splittings have had only one test against measurement (Sakano et al., arXiv:1205.3005)."}, "notes": ["The bands, and so the gap, were made self-consistent with spin–orbit coupling, with no atom moved.", "The crystal has an inversion, which with time reversal keeps every level twofold, so no band's spins are split.", "Coordinates of k are in the reciprocal axes of the conventional cell.", "The remaining notes are on the crystal's structure and ground state.", "r²SCAN puts Cu's and Ag's filled d levels too high, so such a compound's gap is typically 0.6 to 1.1 eV too narrow, and can close."], "caution": "Some of these results are doubtful; see the notes after them.", "structure": {"cell": {"a": 13.548, "b": 4.031, "c": 9.557, "beta": 116.21}, "sites": [["Sr", "4i", 0.171, 0, 0.7035], ["Cu", "4i", 0.446, 0, 0.7132], ["Hf", "2a", 0, 0, 0], ["Se", "2d", 0, 0.5, 0.5], ["Se", "4i", 0.1551, 0, 0.2979], ["Se", "4i", 0.3821, 0, 0.0532]], "relaxed_in": "r²SCAN", "starting_structure": "a calculated one, made by putting other elements into a structure from the Materials Project or the Crystallography Open Database and relaxing it with the learned potential PET-OMat"}, "values": {"r²SCAN_gap_without_the_coupling_eV": 0.28, "r²SCAN_gap_with_the_coupling_eV": 0.24, "valence_top_at": "Γ", "conduction_bottom_at": "zone-boundary point k = (1, 0, 0)", "valence_spin_splitting_meV": 0, "valence_spin_splitting_coefficient_α_eV_Å": 0, "conduction_spin_splitting_meV": 0, "conduction_spin_splitting_coefficient_α_eV_Å": 0}, "ground_state": {"method": "r²SCAN", "program": "dft", "energy_above_hull_meV_per_atom": 11, "magnetic_order": "none"}, "notes_on_the_results": {"notes": ["Without the coupling, the valence edge at Γ has three levels within 352 meV. With it, the second pair of levels there lies 124 meV lower than the first, and the third 415 meV lower. The closest fit to one threefold level has a split-off energy of 189 meV. That doesn't count as a value, since levels so far apart may be unrelated, and fit by chance.", "Without the coupling, the conduction edge isn't a threefold level that lies clear of the other bands, so it gets no split-off energy."]}, "run_times": {"this_property": ["r²SCAN+SOC single point with band energies (10 atoms, 81 k-points, with a search for the band edges over many further k-points): 35 s on 16 vCPUs (AMD EPYC)."]}}